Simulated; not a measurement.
{"subject": "Diffusion of one Cl adatom on monolayer WSe₂", "series": ["Adatoms on monolayer WSe₂, in which the adatom changes", "Cl adatoms on free-standing monolayers, in which the monolayer changes"], "substrate": "The cell has W₁₆Se₃₂ and one adatom, in 13.20 × 13.20 Å at 60°, and is 18.8 Å high. The sheet is free-standing, with no atom held, and its unstrained r²SCAN+rVV10 lattice constant is 3.299 Å. The clean slab was relaxed in each semilocal method, also from one random shake, which found nothing lower by over 0.02 eV.", "method": {"r²SCAN+rVV10": "Plane-wave PAW in the DFT code, with a cutoff of 450 eV (the middle of a smooth one), 2 × 2 k-points centred on Γ, Gaussian smearing of 0.01 eV extrapolated to zero, and a dipole correction. Spin is collinear, with a free moment. Each site and saddle is converged to 0.03 eV/Å on DFT's own forces, and each saddle's DFT curvature along its path is negative or nearly zero, unless a doubt says otherwise. Forces had an SCF tolerance of 1e-6 eV an atom, which is looser than the default. Each energy had the default, and the program's search for lower electronic states.", "rev-vdW-DF2": "Converged in the same way at its own lattice constant (+0.2%), with a cutoff of 420 eV. r²SCAN+rVV10's points didn't give its barriers, so it had a search of its own, from those paths.", "PBEsol": "Converged in the same way at its own lattice constant (-0.9%), with a cutoff of 420 eV. r²SCAN+rVV10's points didn't give its barriers, so it had a search of its own, from those paths.", "HSE06+D3(BJ)": "Single points on r²SCAN+rVV10's structures, at 420 eV, with the search for lower electronic states. D3 has its published weights, under which its coefficients can jump along a path, so the barriers are HSE06's without it. Only each route's highest saddle was repeated.", "search": "The learned potential PET-MAD-S v1.6.0, corrected to this case's 28 r²SCAN+rVV10 points, proposed the structures. From 6 unlike places it found 1 site and traced 2 paths between sites. Exchange with the surface's atoms isn't covered. Every energy here is DFT's, but which sites a saddle joins, and the stability of each point in other directions, rest on that corrected potential.", "left_out": "The energies have no zero-point or thermal part, and no spin–orbit coupling. The cell is neutral, and the surface has no defects but those named."}, "known_errors": ["Against 87 measured barriers on flat faces, mostly of metals, r²SCAN+rVV10's median error is 26% (0.08 eV), more often too high than too low, which misses our mark of 20%. Between cases that share an adatom or a substrate and differ by over 0.1 eV, it has the right order in 169 of 186 pairs, with a mean error of 47% of the mean difference. The measurements have errors too, and those of different laboratories sometimes differ severalfold. Only 9 of them aren't on metals (Ge(001), Si(001), TiO2(110), graphene), and there the median error is 31% (0.09 eV), or 26% in PBEsol.", "Against 26 measured adsorption energies of metal atoms, nearly all on metals, r²SCAN+rVV10's median error is 26% (0.53 eV; always guessing the measured median gives 15%), and it binds too strongly in 21. That misses our mark of 10%.", "A harder search from other starts, begun on another potential, was made for 10 random cases of this sort. It changed 1 of 8 barriers by over 0.03 eV (+0.03 eV), and 1 more had a value in only one of the searches. Rearranged structures are only met by chance, and it met one over 0.1 eV below the usual search's lowest in none of those cases. In one its lowest site was 0.4 eV (15%) higher.", "In 5 random cases on sheets, a wider cell changed barriers by a mean of 0.01 eV (2% of their mean size) and at most 0.02 eV, and adsorption energies by a mean of 0.03 eV (1% of their mean size) and at most 0.08 eV. In 1 case the larger cell gave no barrier."], "meanings": "An adsorption energy is from the clean slab and the free atom, and is negative where the atom binds. A barrier for hopping is the highest saddle on the lowest route that was found from the adatom's lowest site to a copy of it, less that site's energy. A structure counts as rearranged, and not as a site, if an atom of the slab has left its place, or if the adatom lies over 2 Å below where it would touch the slab from above (by covalent radii).", "energies_eV": {"barrier for hopping, in the easiest direction": {"r²SCAN+rVV10": 0.13, "rev-vdW-DF2": 0.053, "PBEsol": 0.05, "HSE06": 0.23}, "adsorption energy": {"r²SCAN+rVV10": -0.973, "rev-vdW-DF2": -1.12, "PBEsol": -1.161, "HSE06+D3(BJ)": -0.951}}, "agreement_between_methods": ["The barrier for hopping spans 0.180 eV among these 4 methods, or 156% of their mean size.", "The adsorption energy spans 0.210 eV among these 4 methods, or 20% of their mean size.", "They agree on the sign of each energy that more than one of them gives."], "rates_per_second": {"about": "At 25, 100, 250 and 400 °C, for crossing one copy of that saddle from the site that its barrier counts from, by transition-state theory with no tunnelling or recrossing. The prefactors haven't been checked against measurements, and an error of 0.1 eV in a barrier changes a rate 49-fold at 25 °C and 5.6-fold at 400 °C.", "hopping, in the easiest direction": {"prefactor": "6.2e12, 7.8e12, 1.1e13, 1.4e13 (assumed to be kT/h, so these rates may be tenfold off or more)", "note": "The barrier is under 3 kT from 25 °C in rev-vdW-DF2 and PBEsol, and from 250 °C in r²SCAN+rVV10. The motion is then no longer by separate hops, and the rate is only a scale.", "r²SCAN+rVV10": "3.9e10, 1.4e11, 6.1e11, 1.5e12", "rev-vdW-DF2": "7.9e11, 1.5e12, 3.4e12, 5.6e12", "PBEsol": "8.9e11, 1.6e12, 3.6e12, 5.9e12", "HSE06": "8.0e8, 6.1e9, 6.6e10, 2.7e11", "fastest_over_slowest": "1.1e3, 2.7e2, 54, 22"}}, "routes_in_r²SCAN+rVV10": {"barrier for hopping, in the easiest direction": "Routes of this height span the whole plane. On the corrected potential one of them has 2 moves, of 0.5 and 2.8 Å, and advances by (1.6, -2.9) Å."}, "sites_and_saddles_in_r²SCAN+rVV10": {"lowest site": {"place": "0.3 Å from the site above Se", "nearest_neighbours_A": "1 Se at 2.56", "height_over_the_clean_slab's_outermost_atom_A": 2.48, "most_displaced_atom_of_the_slab": "Se, by 0.07 Å", "adatom's_Bader_charge_e": -0.4, "adatom's_Hirshfeld_moment_muB": 0.47, "cell's_moment_muB": 1.0, "highest_filled_and_lowest_empty_level_at_the_sampled_k_points_from_the_vacuum_eV": {"r²SCAN+rVV10": [-5.98, -5.36], "HSE06+D3(BJ)": [-6.15, -5.09]}, "atoms_around_the_adatom_A": "Cl 0.00 0.00 0.00; Se 0.24 -0.12 -2.55; Se -3.06 -0.12 -2.48; Se -1.41 2.74 -2.48; Se -1.41 -2.98 -2.48; Se 1.89 2.74 -2.48"}, "saddle of the hop": {"energy_over_the_lowest_site_eV": 0.13, "place": "0.2 Å from a hexagon's centre", "nearest_neighbours_A": "1 Se at 3.05, 1 Se at 3.06, 1 Se at 3.22", "height_over_the_clean_slab's_outermost_atom_A": 2.45, "most_displaced_atom_of_the_slab": "W, by 0.02 Å", "adatom's_Bader_charge_e": -0.48, "adatom's_Hirshfeld_moment_muB": 0.36, "cell's_moment_muB": 1.0, "highest_filled_and_lowest_empty_level_at_the_sampled_k_points_from_the_vacuum_eV": {"r²SCAN+rVV10": [-6.22, -6.07], "HSE06+D3(BJ)": [-6.31, -5.96]}, "adatom's_rough_share_of_the_motion_along_the_path": 0.97, "atoms_around_the_adatom_A": "Cl 0.00 0.00 0.00; Se -1.64 -0.77 -2.46; Se 1.65 -0.77 -2.46; Se 0.00 2.09 -2.45; Se 0.00 -3.62 -2.44; W 0.00 -1.71 -4.12"}}, "in_the_other_searches": {"rev-vdW-DF2": {"lowest site": {"place": "0.8 Å from the site above Se", "nearest_neighbours_A": "1 Se at 2.62", "size_of_the_adatom's_moment_muB": 0.42}, "saddle of the easiest hop": {"place": "a hexagon's centre", "nearest_neighbours_A": "1 Se at 3.04, 1 Se at 3.05, 1 Se at 3.15", "size_of_the_adatom's_moment_muB": 0.31}}, "PBEsol": {"lowest site": {"place": "0.9 Å from the site above Se", "nearest_neighbours_A": "1 Se at 2.56", "size_of_the_adatom's_moment_muB": 0.4}, "saddle of the easiest hop": {"place": "a hexagon's centre", "nearest_neighbours_A": "1 Se at 2.89, 1 Se at 3.00, 1 Se at 3.04", "size_of_the_adatom's_moment_muB": 0.16}}}, "clean_surface": {"band_edges_on_a_Γ_centred_3x3_mesh_from_the_vacuum_eV": {"r²SCAN+rVV10": [-5.35, -3.64], "HSE06+D3(BJ)": [-5.48, -3.44]}, "the_same_at_the_k_points_of_the_adatom's_runs,_which_can_miss_the_edges": {"r²SCAN+rVV10": [-5.51, -3.41], "HSE06+D3(BJ)": [-5.66, -3.18]}}, "free_atom": {"moment_muB": {"r²SCAN+rVV10": 1.0, "rev-vdW-DF2": 1.0, "PBEsol": 1.0, "HSE06+D3(BJ)": 1.0}}, "run_times": ["r²SCAN+rVV10 scan of a sheet's lattice constant in the DFT code (3 atoms): 15 s on 8 vCPUs (AMD EPYC).", "r²SCAN+rVV10 relaxation of a clean slab (48 atoms): 190 s on 16 vCPUs (AMD EPYC).", "search for sites and paths on the learned potential PET-MAD-S v1.6.0 (49 atoms): 45 s on 8 vCPUs (Intel Xeon).", "r²SCAN+rVV10 single points that steer the search in the DFT code, 4 runs (49 atoms): 65 to 239 s each on 16 vCPUs (AMD EPYC, Intel Xeon, Intel Xeon 6975P-C).", "search for sites and paths on the learned potential PET-MAD-S v1.6.0, corrected to the DFT points so far, 11 runs (49 atoms): 62 to 163 s each on 8 vCPUs (AMD EPYC, Intel Xeon).", "r²SCAN+rVV10 points that settle a minimum, and its search for lower states, in the DFT code, 2 runs (49 atoms): 165 to 330 s each on 16 vCPUs (AMD EPYC).", "r²SCAN+rVV10 points that settle a saddle, and its search for lower states, in the DFT code, 4 runs (49 atoms): 286 to 445 s each on 16 vCPUs (AMD EPYC, Intel Xeon).", "r²SCAN+rVV10 single point of a clean slab, with the search for lower states, in the DFT code (48 atoms): 168 s on 16 vCPUs (AMD EPYC).", "r²SCAN+rVV10 states of a free atom in the DFT code (1 atoms): 175 s on 8 vCPUs (AMD EPYC).", "r²SCAN+rVV10 single point of a clean slab, for its band edges, in the DFT code (48 atoms): 8 s on one H200.", "r²SCAN+rVV10 single points for the adatom's vibrations in the DFT code, 2 runs (49 atoms): 223 to 308 s each on 16 vCPUs (AMD EPYC, Intel Xeon).", "rev-vdW-DF2 scan of a sheet's lattice constant in the DFT code (3 atoms): 22 s on 8 vCPUs (AMD EPYC).", "rev-vdW-DF2 relaxation of a clean slab, 2 runs (48 atoms): 28 to 226 s each on 16 vCPUs (Intel Xeon).", "rev-vdW-DF2 single point of a clean slab, with the search for lower states, in the DFT code (48 atoms): 161 s on 16 vCPUs (Intel Xeon).", "rev-vdW-DF2 states of a free atom in the DFT code (1 atoms): 169 s on 8 vCPUs (AMD EPYC 9755).", "rev-vdW-DF2 points that settle a saddle, and its search for lower states, in the DFT code, 3 runs (49 atoms): 207 to 498 s each on 16 vCPUs (Intel Xeon).", "rev-vdW-DF2 points that settle a minimum, and its search for lower states, in the DFT code (49 atoms): 690 s on 16 vCPUs (Intel Xeon).", "rev-vdW-DF2 single points that steer the search in the DFT code, 2 runs (49 atoms): 53 to 58 s each on 16 vCPUs (AMD EPYC, Intel Xeon).", "PBEsol scan of a sheet's lattice constant in the DFT code (3 atoms): 18 s on 8 vCPUs (AMD EPYC).", "PBEsol relaxation of a clean slab, 2 runs (48 atoms): 20 to 72 s each on 16 vCPUs (AMD EPYC, Intel Xeon).", "PBEsol single point of a clean slab, with the search for lower states, in the DFT code (48 atoms): 121 s on 16 vCPUs (Intel Xeon).", "PBEsol states of a free atom in the DFT code (1 atoms): 29 s on 8 vCPUs (AMD EPYC).", "PBEsol points that settle a saddle, and its search for lower states, in the DFT code, 3 runs (49 atoms): 196 to 686 s each on 16 vCPUs (Intel Xeon).", "PBEsol points that settle a minimum, and its search for lower states, in the DFT code, 3 runs (49 atoms): 222 to 356 s each on 16 vCPUs (Intel Xeon).", "PBEsol single points that steer the search in the DFT code, 2 runs (49 atoms): 32 to 90 s each on 16 vCPUs (Intel Xeon).", "HSE06+D3(BJ) single point of a clean slab, with the search for lower states, in the DFT code (48 atoms): 1,375 s on 32 vCPUs (AMD EPYC 9755).", "HSE06+D3(BJ) states of a free atom in the DFT code (1 atoms): 88 s on 8 vCPUs (AMD EPYC 9755).", "HSE06+D3(BJ) single point of a clean slab, for its band edges, in the DFT code (48 atoms): 103 s on 32 vCPUs (AMD EPYC 9755).", "HSE06+D3(BJ) single points, with the search for lower states, in the DFT code (49 atoms): 77 s on one H100."]}